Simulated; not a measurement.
{"title": "A matched pair for the selective deposition of Mo: MoCl₅, with EtOH as the inhibitor, on Pt(111) and on SiO₂", "precursor": "MoCl₅ [molybdenum pentachloride]", "inhibitor": "EtOH [ethanol]", "co-reactant": "H₂ [hydrogen]", "series": ["Selective deposition: MoCl₅ [molybdenum pentachloride], after EtOH [ethanol], on two surfaces. The first is each member in turn, and the second is amorphous SiO₂ with 4.1 OH per nm²", "Selective deposition: MoCl₅ [molybdenum pentachloride], after each inhibitor, on two surfaces. The first is bare Pt(111), and the second is amorphous SiO₂ with 4.1 OH per nm²"], "method": "Plane-wave PAW DFT, on periodic slabs. Learned potentials quenched any glass and proposed the poses and paths, and r²SCAN+rVV10 refined the lowest, so it gives the structures, bond lengths and charges. The other functionals' energies are single points on those structures, with hybrids only where the slab has a gap. A lower pose or path may exist, and only a few sorts of first reaction were searched. On a layer those were up to three sorts at what is left of the surface, and one attack on the inhibitor.", "known_errors": "Such calculations failed our test of whether they predict a measured selectivity. A kinetic rule, which we fixed beforehand, turned their energies into a call of growth on one surface, on the other, or with no selectivity. It was right for 22 of 50 published cases (44%), where always saying “no selectivity” is right for 25. Of the 25 selective cases it got 6 and had 3 backwards, and it called 9 of the other 25 selective. Where all the functionals agreed it was right for 19 of 38. On 24 further cases it got 11, as does that same guess. This tests the slabs, the energies and that rule together, and says nothing of any one energy's accuracy. The simpler comparisons of rates that are given here weren't tested themselves, and neither they nor the methods' agreement should be read as a forecast of whether or where a film grows. Each surface is one small, ideal patch, which is taken to stay as it is. A rate is that of the most reactive site that was found, however scarce, so a face with few such sites can seem as reactive as one with many. Steps, grain boundaries, dirt, later reactions, the precursor's decomposition in the gas and the growth of nuclei are left out, so a ratio of first steps' rates isn't a film's selectivity. This method's transition states missed our check against measurements: r²SCAN+rVV10 put 18 of 19, mostly of small molecules on silicon and metals, lower against the gas than experiments do, and was off by 0.38 eV on average (76% of their mean size, or 3.7 decades in a rate at 250 °C), and rev-vdW-DF2 by 0.30 eV (59%). A second check judged r²SCAN+rVV10's mean errors by pass marks that we fixed beforehand. Its measurements are mostly of small molecules, and its desorptions mostly of weakly bound ones, near 200 K. The 55 free-energy barriers to desorption from metals were 22% off, mostly too high, which passes, but is no better than guessing one value for all (rev-vdW-DF2 was 30% off, mostly too low, and misses). Without Au and Ag r²SCAN+rVV10's error is 32%, which would miss. The 31 on bare oxides and graphite were 18% off, which passes (rev-vdW-DF2 was 29% off, and misses). The 20 prefactors of desorption were 1.5 decades off, mostly too high, which only just passes, but is no better than guessing one value for all. The 16 free-energy barriers to a first reaction on metals were 26% off, mostly too low, which misses (rev-vdW-DF2 was 26% off, mostly too low, and misses). The 14 free-energy barriers to a layer's decomposition on metals were 51% off, mostly too high, which misses, and is no better than guessing one value for all (rev-vdW-DF2 was 50% off, and misses). The worst was four times too high, in a perfect layer that left its fragments no free site, and 3 more layers gave no value. The 10 chances that a precursor reacts at a collision were 4.2 decades off, too high in 8, which misses, and is no better than guessing one value for all (rev-vdW-DF2 was 4.0 decades off, too high in 8, and misses). About half of those references are our estimates from the dose that saturates a face, whereas the calculation is for its best site. The 12 chances that H₂ or CH₄ reacts at a collision with a metal were 1.6 decades off, too high in 12, which passes (rev-vdW-DF2 was 1.0 decades off, too high in 10, and passes). The 43 full layers' densities were 27% off, which misses. On metals the outcome was right for 42 of 43 molecules that react on heating, and 18 of 27 that leave whole, which misses. Another 5 of its slowest cases hadn't ended. No rate was checked for a precursor of Mo, Ru or Hf, on a native oxide, or for any precursor on a layer. The SiO₂ slab isn't in its lowest form. The values here count from the slab as it was prepared, unless they say otherwise.", "definitions": "Energies are electronic ones, in eV, with no zero-point term. A binding energy, a top and a reaction energy count from the surface and the molecule apart, and are negative where they lie lower. A reaction's top is its highest saddle, or what stands in for one, and its products may lie higher still. Its barrier is that top above the whole molecule's bound state, as it's given. No barrier was searched between that state and the gas or a path's start, so the desorption barrier is taken as the binding's size. A reaction's values are those of the site where its path was followed, and its product may lie lower at another. A table of the fastest reaction's rates takes each method's own fastest at each temperature. But on a layer each reaction's way in from the gas was followed too, and gives the top where it's the harder step. A layer's loss counts from the intact layer, with any co-reactant apart. It's that of one of the better-held molecules, so a weaker one may go sooner, and the last ones later. A method that has no value for it is given r²SCAN+rVV10's in the fates. Those and the uptakes are a freshly dosed layer's, before any co-reactant. A star marks what is bound to the surface, and ·H a molecule or ligand that has taken up a hydrogen.", "rates": {"about": "Rates are by transition-state theory, from each named method's energies on r²SCAN+rVV10's structures, with a value for each temperature. The spread is the range of the methods' logarithms. rev-vdW-DF2 and optB88-vdW are close kin, so their agreement shows little. Gases are ideal, with their translation, rigid rotation, symmetry number and spin. Calculated vibrations are r²SCAN+rVV10's harmonic ones, of the whole molecule and of the surface's light atoms that it engages. A small imaginary one counts as real, and any under 50 cm⁻¹ is raised to that. Vibrations from the clean face are r²SCAN+rVV10's harmonic ones for the same sort of state without the inhibitor, so they leave out any entropy that crowding takes. Estimated vibrations come from a rule of ours, which turns a gas's rigid motions into soft vibrations and is fitted to calculated ones, so their prefactors are only typical ones. On 919 calculated states, most of them outside that fit, it misses the free energy's thermal part by 12% on average (about 13-fold in a rate at 280 °C), and by far more with bulky ligands, so it's shifted to match a like calculated state where there is one. Every site is taken to cover 0.2 nm², to match the calculated one, to ignore its neighbours and to trap each molecule that strikes it while it's empty. Desorption follows from that by detailed balance. “At once” marks a constant over kT/h, about 10¹³ s⁻¹, where this theory fails and no spread is given. A reaction's rate is how fast an unreacted site is converted for good, if that were its only reaction. A product can fall back until its by-product leaves, or until a further step uses it up, which is assumed to take a second. Only the time that a site spends unreacted is counted, so a rate can exceed that step's. A layer's group that leaves as a molecule counts as lost only once it's in the gas. An H atom that splits off an arriving molecule on a metal is assumed not to return. The rate includes the wait for a molecule, so it can't exceed the collisions, and methods that all reach that limit may still differ on the barrier. Tunnelling, other conformers and a weakly bound molecule's free gliding are left out, so the spread isn't the whole error. These are single steps on an ideal face, and not rates of growth.", "celsius": [250, 400, 550], "pressures_Pa": {"precursor": 10, "inhibitor": 100, "co-reactant": 100}}, "surfaces": {"Pt(111)": {"is": "bare Pt(111)", "work_function_eV": {"r²SCAN+rVV10": 5.82}}, "SiO₂": {"is": "amorphous SiO₂ with 4.1 OH per nm²", "note": "This is one patch of 1.5 nm² of one glass, whose sites differ from each other and from other patches'. It has strained small rings, and hollows about 5 Å deep.", "slab's_band_edges_from_the_vacuum_eV": {"r²SCAN+rVV10": {"highest_filled": -8.15, "lowest_empty": -1.93}, "HSE06-D3(BJ)": {"highest_filled": -9.09, "lowest_empty": -1.75}}}}, "precursor_on_the_clean_surfaces": {"Pt(111)": {"cell": "1.07 nm², 64 atoms before the gas, 3×3 k-points and 570 eV", "doubts": ["Some of these results are doubtful; see the notes after them."], "whole_molecule": {"held_by": "2 bonds between its Mo and the face's Pt and 4 bonds between its Cl and the face's Pt", "shortest_distances_Å": {"its Mo to the face's Pt": 2.5, "its Cl to the face's Pt": 2.38}, "its_most_stretched_bond": "Mo–Cl, by 17%", "bader_charge_of_the_bound_molecule_e": -0.37, "binding_energy_eV": {"r²SCAN+rVV10": -3.28, "rev-vdW-DF2": -2.52, "optB88-vdW": -2.5, "spread": "0.78 eV (24%)"}, "vibrations": "calculated", "desorption": {"log10_prefactor_per_second_at_400_C": 17.8, "log10_rate_constant_per_second": {"r²SCAN+rVV10": [-12.5, -5.7, -1.4], "rev-vdW-DF2": [-5.1, 0.0, 3.2], "optB88-vdW": [-4.9, 0.2, 3.4], "spread": [7.6, 5.9, 4.8]}}}, "fastest_reaction_by_r²SCAN+rVV10_at_400_C": {"equation": "MoCl₅ → MoCl₄* + Cl*", "doubts": ["Some of these results are doubtful; see the notes after them."], "sort": "scission of its Mo–Cl bond", "lengths_at_its_top_Å": {"Mo–Cl, parting": 3.59}, "bader_charge_of_the_gas's_atoms_at_its_end_e": -0.41, "reaction_energy_eV": {"r²SCAN+rVV10": -3.42, "rev-vdW-DF2": -2.58, "optB88-vdW": -2.5, "spread": "0.92 eV (27%)"}, "vibrations": "calculated", "log10_prefactor_per_second_at_400_C": 12.9, "notes_on_the_results": {"doubts": ["By r²SCAN+rVV10 at 400 °C its product mostly falls back, so its rate rests on the assumed further step, and would be higher if that is quicker, as when its parts move apart on the metal or one of them desorbs."]}}, "notes_on_the_results": {"doubts": ["In r²SCAN+rVV10 the sizes of the face's moments grow by 4 μB in all under the bound molecule, and the binding includes that change.", "The program warned of the electronic state or energy of the bound molecule (unconfirmed state)."]}}, "SiO₂": {"cell": "1.45 nm², 101 atoms before the gas, 1×1 k-points and 540 eV", "whole_molecule": {"held_by": "1 bond between its Mo and the face's O and 1 hydrogen bond between its Cl and the face's H", "shortest_distances_Å": {"its Mo to the face's O": 2.28, "its Cl to the face's H": 2.11}, "bader_charge_of_the_bound_molecule_e": -0.04, "binding_energy_eV": {"r²SCAN+rVV10": -1.08, "rev-vdW-DF2": -0.9, "optB88-vdW": -1.18, "HSE06-D3(BJ)": -1.15, "spread": "0.28 eV (26%)"}, "vibrations": "calculated", "desorption": {"log10_prefactor_per_second_at_400_C": 17.6, "log10_rate_constant_per_second": {"r²SCAN+rVV10": [8.3, 10.4, 11.7], "rev-vdW-DF2": [10.0, 11.7, 12.8], "optB88-vdW": [7.4, 9.7, 11.1], "HSE06-D3(BJ)": [7.6, 9.9, 11.3], "spread": [2.6, 2.0, 1.7]}}}, "fastest_reaction_by_r²SCAN+rVV10_at_400_C": {"equation": "O–H* + MoCl₅ → O–MoCl₄* + HCl", "doubts": ["Some of these results are doubtful; see the notes after them."], "sort": "exchange of its Cl with the face's O–H", "lengths_at_its_top_Å": {"O–H, parting": 1.83, "H–Cl, forming": 1.31, "Mo–O, forming": 1.96}, "reaction_energy_with_the_by_product_in_the_gas_eV": {"r²SCAN+rVV10": -0.2, "rev-vdW-DF2": -0.15, "optB88-vdW": -0.4, "HSE06-D3(BJ)": -0.35, "spread": "0.25 eV (125%)"}, "the_same_with_the_product_settled_to_a_lower_form_which_the_rates_do_not_use_eV": {"r²SCAN+rVV10": -0.67, "rev-vdW-DF2": -0.5, "optB88-vdW": -0.65, "HSE06-D3(BJ)": -0.72, "spread": "0.22 eV (33%)"}, "desorption_barrier_of_the_by_product_eV": {"r²SCAN+rVV10": 0.34, "rev-vdW-DF2": 0.31, "optB88-vdW": 0.4, "HSE06-D3(BJ)": 0.37, "spread": "0.09 eV (26%)"}, "vibrations": "calculated", "log10_prefactor_per_second_at_400_C": 13.3, "notes_on_the_results": {"doubts": ["Another proposed path, which might be lower, came to nothing in DFT."]}}, "other_reactions": [{"equation": "MoCl₅ → MoCl₄* + Cl*", "no_result": "DFT followed it, but its top, its product or its rate was unsound, so its values are left out. As calculated it wasn't clearly faster than those that are given, though it might be."}]}}, "inhibitor_on_the_clean_surfaces": {"Pt(111)": {"cell": "1.07 nm², 64 atoms before the gas, 3×3 k-points and 570 eV", "doubts": ["Some of these results are doubtful; see the notes after them."], "whole_molecule": {"held_by": "1 bond between its O and the face's Pt", "shortest_distances_Å": {"its O to the face's Pt": 2.28}, "bader_charge_of_the_bound_molecule_e": 0.11, "binding_energy_eV": {"r²SCAN+rVV10": -0.83, "rev-vdW-DF2": -0.64, "optB88-vdW": -0.7, "spread": "0.19 eV (23%)"}, "vibrations": "calculated", "desorption": {"log10_prefactor_per_second_at_400_C": 16.1, "log10_rate_constant_per_second": {"r²SCAN+rVV10": [9.3, 10.8, 11.8], "rev-vdW-DF2": [11.1, 12.3, 12.9], "optB88-vdW": [10.5, 11.8, 12.6], "spread": [1.8, 1.5, 1.1]}}}, "fastest_reaction_by_r²SCAN+rVV10_at_400_C": {"equation": "EtOH → C₂H₅O* + H*, by C–H scission", "doubts": ["Some of these results are doubtful; see the notes after them."], "sort": "scission of one of its C–H bonds", "lengths_at_its_top_Å": {"C–H, parting": 1.54}, "bader_charge_of_the_gas's_atoms_at_its_end_e": 0.1, "vibrations": "calculated", "log10_prefactor_per_second_at_400_C": 13.3, "notes_on_the_results": {"doubts": ["By r²SCAN+rVV10 at 400 °C its H could return within a second, so its rate holds only if that H is carried off.", "Its reaction energy is that of a lower form of the product, to which no way was calculated."]}}, "other_reactions": [{"equation": "EtOH → OEt* + H*, by O–H scission", "doubts": ["Some of these results are doubtful; see the notes after them."], "notes_on_the_results": {"doubts": ["Its reaction energy is that of a lower form of the product, to which no way was calculated."]}}], "notes_on_the_results": {"doubts": ["The program warned of the electronic state or energy of the bound molecule (unconfirmed nonmagnetic state)."]}}, "SiO₂": {"cell": "1.45 nm², 101 atoms before the gas, 1×1 k-points and 540 eV", "whole_molecule": {"held_by": "1 hydrogen bond between its O and the face's H and 1 hydrogen bond between its H and the face's O", "shortest_distances_Å": {"its O to the face's H": 1.59, "its H to the face's O": 1.91}, "bader_charge_of_the_bound_molecule_e": 0.04, "binding_energy_eV": {"r²SCAN+rVV10": -1.0, "rev-vdW-DF2": -0.98, "optB88-vdW": -1.11, "HSE06-D3(BJ)": -1.01, "ωB97M-V": -0.96, "spread": "0.15 eV (15%)"}, "vibrations": "calculated", "desorption": {"log10_prefactor_per_second_at_400_C": 16.8, "log10_rate_constant_per_second": {"r²SCAN+rVV10": [8.3, 10.2, 11.4], "rev-vdW-DF2": [8.5, 10.4, 11.5], "optB88-vdW": [7.3, 9.4, 10.7], "HSE06-D3(BJ)": [8.2, 10.1, 11.3], "ωB97M-V": [8.7, 10.5, 11.6], "spread": [1.4, 1.1, 0.9]}}}, "fastest_reaction_by_r²SCAN+rVV10_at_400_C": {"equation": "OH* + EtOH → OEt* + H₂O", "doubts": ["Some of these results are doubtful; see the notes after them."], "sort": "condensation of its O–H with the face's O–H group", "lengths_at_its_top_Å": {"O–H, parting": 1.16, "Si–O, forming": 1.79, "H–O, forming": 1.18}, "reaction_energy_with_the_by_product_in_the_gas_eV": {"r²SCAN+rVV10": -0.16, "rev-vdW-DF2": -0.16, "optB88-vdW": -0.21, "HSE06-D3(BJ)": -0.16, "ωB97M-V": -0.19, "spread": "0.05 eV (31%)"}, "desorption_barrier_of_the_by_product_eV": "The products lie under 0.1 eV higher apart than where the path ended, which may be a strained state.", "vibrations": "calculated", "log10_prefactor_per_second_at_400_C": 11.5, "notes_on_the_results": {"doubts": ["A stretch of its way has no located saddle, and a higher one may lie there.", "One of its bonds parts where no saddle was located, so its saddle is that of another stage."]}}, "other_reactions": [{"equation": "EtOH → OEt* + H*, by O–H scission, opening one of the face's Si–O bonds", "notes_on_the_results": {"doubts": ["At 400 °C its product mostly falls back.", "A path with a saddle 0.37 eV lower was passed over, for its poorer product or its other stages."]}}]}}, "inhibitor_layers": {"Pt(111)": {"form": "a layer of C₂H₅O from EtOH, held by C–Pt bonds (EtOH → C₂H₅O* + ½ H₂)", "molecules_in_the_cell": 7, "molecules_per_nm2": 4.2, "height_Å": 4.1, "bonds_to_the_face": {"C–Pt": {"for_each_molecule": 1.0, "mean_Å": 2.08}}, "share_of_the_face_hidden_from_above": 0.84, "widest_opening_from_above_Å": 1.6, "widest_opening_with_one_missing_Å": 3.1, "energy_of_adding_the_first_eV": {"r²SCAN+rVV10": -0.68, "rev-vdW-DF2": -0.52, "optB88-vdW": -0.56, "spread": "0.16 eV (24%)"}, "loss_by_heat": {"equation": "C₂H₅O* → C₂H₄O + H*", "doubts": ["Some of these results are doubtful; see the notes after them."], "reaction_energy_with_the_by_product_in_the_gas_eV": {"r²SCAN+rVV10": 1.5, "rev-vdW-DF2": 1.33, "optB88-vdW": 1.42, "spread": "0.17 eV (11%)"}, "vibrations": "calculated", "log10_rate_per_molecule_per_second": {"r²SCAN+rVV10": [4.5, 6.8, 8.1], "rev-vdW-DF2": [5.7, 7.5, 8.6], "optB88-vdW": [5.2, 7.3, 8.5], "spread": [1.2, 0.7, 0.5]}, "notes_on_the_results": {"doubts": ["The layer is crowded, in that its weakest molecule gains up to 0.3 eV less than a lone one in r²SCAN+rVV10. Any one molecule's loss can relieve that, so a fast loss may only thin the layer."]}}, "loss_by_H₂": {"equation": "C₂H₅O* + H₂ → EtOH + H*", "doubts": ["Some of these results are doubtful; see the notes after them."], "reaction_energy_with_the_by_product_in_the_gas_eV": {"r²SCAN+rVV10": 0.05, "rev-vdW-DF2": 0.03, "optB88-vdW": 0.15, "spread": "0.12 eV"}, "vibrations": "calculated", "log10_rate_per_molecule_per_second": {"rev-vdW-DF2": [0.7, 1.5], "optB88-vdW": [0.6, 1.4]}, "notes_on_the_results": {"doubts": ["Its saddle is very loose, or another motion's.", "The layer is crowded, in that its weakest molecule gains up to 0.3 eV less than a lone one in r²SCAN+rVV10. Any one molecule's loss can relieve that, so a fast loss may only thin the layer."]}}}, "SiO₂": {"form": "a layer of C₂H₅O from EtOH, held by O–Si bonds, in place of some of the face's OH (EtOH + OH* → C₂H₅O* + H₂O)", "molecules_in_the_cell": 5, "molecules_per_nm2": 3.4, "height_Å": 2.1, "bonds_to_the_face": {"O–Si": {"for_each_molecule": 1.0, "mean_Å": 1.61}}, "hydrogen_bonds": {"the face's O–H to its O": {"for_each_molecule": 0.2, "mean_Å": 2.04}}, "share_of_the_face_hidden_from_above": 0.62, "widest_opening_from_above_Å": 4.2, "widest_opening_with_one_missing_Å": 4.8, "face's_protons_left_in_the_cell": {"O–H": 1}, "energy_of_adding_the_first_eV": {"r²SCAN+rVV10": -0.2, "rev-vdW-DF2": -0.21, "optB88-vdW": -0.29, "HSE06-D3(BJ)": -0.23, "ωB97M-V": -0.24, "spread": "0.09 eV (45%)"}, "loss_by_heat": {"equation": "C₂H₅O* + H* → EtOH", "doubts": ["Some of these results are doubtful; see the notes after them."], "reaction_energy_with_the_by_product_in_the_gas_eV": {"r²SCAN+rVV10": 2.22, "rev-vdW-DF2": 2.04, "optB88-vdW": 2.22, "HSE06-D3(BJ)": 2.13, "ωB97M-V": 2.23, "spread": "0.19 eV (9%)"}, "vibrations": "calculated", "log10_rate_per_molecule_per_second": {"r²SCAN+rVV10": [-3.4, 0.7, 3.0], "rev-vdW-DF2": [-1.8, 1.7, 3.7], "optB88-vdW": [-3.4, 0.9, 3.3], "HSE06-D3(BJ)": [-2.7, 0.9, 3.1], "ωB97M-V": [-3.6, 0.3, 2.6], "spread": [1.8, 1.4, 1.1]}, "notes_on_the_results": {"doubts": ["Another proposed path, which might be lower, came to nothing in DFT.", "The step C₂H₅O* + H* → EtOH uses up a cell's 1 remaining acidic H, so by itself it can take at most 1 of its 5 molecules, and only thins the layer."]}}, "loss_by_H₂": {"equation": "C₂H₅O* + H₂ → EtOH + H*", "doubts": ["Some of these results are doubtful; see the notes after them."], "reaction_energy_with_the_by_product_in_the_gas_eV": {"r²SCAN+rVV10": 1.33, "rev-vdW-DF2": 1.22, "optB88-vdW": 1.37, "HSE06-D3(BJ)": 1.21, "ωB97M-V": 1.31, "spread": "0.16 eV (12%)"}, "vibrations": "calculated", "log10_rate_per_molecule_per_second": {"r²SCAN+rVV10": [-17.4, -12.7, -9.7], "rev-vdW-DF2": [-16.9, -12.3, -9.4], "optB88-vdW": [-17.4, -12.7, -9.7], "HSE06-D3(BJ)": [-17.2, -12.5, -9.5], "ωB97M-V": [-18.4, -13.4, -10.3], "spread": [1.5, 1.1, 0.9]}, "notes_on_the_results": {"doubts": ["One of its bonds parts where no saddle was located, so its saddle is that of another stage."]}}, "notes_on_the_results": {"doubts": ["By r²SCAN+rVV10 this form wouldn't be taken up in 100 s at 100 Pa and then stay for a second, between 100 and 300 °C, so the layer may not form."]}}}, "precursor_on_a_full_layer": {"Pt(111)": {"note": "These take the layer as given, though r²SCAN+rVV10 doesn't show it to stay at 250 or 400 or 550 °C.", "cell": "1.67 nm², with 156 atoms in the slab and its layer, 2×2 k-points and a cutoff of 570 eV", "whole_molecule": {"held_by": "bonding of its Mo to an inhibitor's O, bonding of its Cl to the face's Pt and hydrogen bonding of its Cl to an inhibitor's H", "shortest_distances_Å": {"its Cl to the face's Pt": 2.42, "its Mo to an inhibitor's O": 2.16}, "height_of_its_Mo_above_the_undisturbed_layer's_highest_heavy_atom_Å": 1.0, "bader_charge_of_the_bound_molecule_e": -0.76, "binding_energy_eV": {"r²SCAN+rVV10": -1.5, "rev-vdW-DF2": -0.79, "optB88-vdW": -0.92, "spread": "0.71 eV (47%)"}, "vibrations": "estimated", "desorption": {"log10_prefactor_per_second_at_400_C": 18.2, "log10_rate_constant_per_second": {"r²SCAN+rVV10": [4.5, 7.6, 9.5], "rev-vdW-DF2": [11.3, 12.9, "at once"], "optB88-vdW": [10.1, 11.9, 13.0], "spread": [6.8, 5.3, null]}}}, "fastest_reaction_by_r²SCAN+rVV10_at_400_C": {"equation": "[C₂H₄O]H* + MoCl₅ → [C₂H₄O]MoCl₄* + HCl, where the inhibitor's group is in square brackets", "sort": "an attack at the inhibitor's own O–H", "lengths_at_its_top_Å": {"O–H, parting": 1.45, "H–Cl, forming": 1.41, "Mo–O, forming": 1.97}, "reaction_energy_with_the_by_product_in_the_gas_eV": {"r²SCAN+rVV10": -0.51, "rev-vdW-DF2": -0.01, "optB88-vdW": -0.14, "spread": "0.50 eV (98%)"}, "vibrations": "estimated", "log10_prefactor_per_second_at_400_C": 13.2, "notes_on_the_results": {"doubts": ["In the learned potential its products didn't keep the equation's bonds while they lay together on the surface, so only their energy apart is given.", "The search met a form of the layer that lies 0.23 eV below the one that it was given, and its energies count from that."]}}, "notes_on_the_results": {"doubts": ["The search met a form of the layer that lies 0.23 eV below the one that it was given, and its energies count from that."]}}, "SiO₂": {"note": "These take the layer as given, though r²SCAN+rVV10 doesn't show it to stay at 250 or 400 or 550 °C.", "cell": "1.45 nm², with 131 atoms in the slab and its layer, 1×1 k-points and a cutoff of 540 eV", "not_searched": ["The clean face's reaction MoCl₅ → MoCl₄* + Cl* wasn't searched here."], "whole_molecule": {"held_by": "no bond or hydrogen bond, going by distances", "shortest_distances_Å": {"its Cl to an inhibitor's H": 2.81}, "height_of_its_Mo_above_the_undisturbed_layer's_highest_heavy_atom_Å": 0.0, "bader_charge_of_the_bound_molecule_e": 0.0, "binding_energy_eV": {"r²SCAN+rVV10": -0.63, "rev-vdW-DF2": -0.55, "optB88-vdW": -0.85, "HSE06-D3(BJ)": -0.81, "spread": "0.30 eV (48%)"}, "vibrations": "estimated", "desorption": {"log10_prefactor_per_second_at_400_C": 16.5, "log10_rate_constant_per_second": {"r²SCAN+rVV10": [11.9, 13.0, "at once"], "rev-vdW-DF2": [12.6, "at once", "at once"], "optB88-vdW": [9.7, 11.2, 12.2], "HSE06-D3(BJ)": [10.1, 11.6, 12.4], "spread": [2.9, null, null]}}}, "fastest_reaction_by_r²SCAN+rVV10_at_400_C": {"equation": "[C₂H₅O]* + MoCl₅ → Cl* + [C₂H₅O]MoCl₄, where the inhibitor's group is in square brackets", "sort": "an attack at the O that anchors the inhibitor, with a ligand going to the face's Si", "lengths_at_its_top_Å": {"Mo–Cl, parting": 2.57, "O–Si, parting": 2.4, "Mo–O, forming": 1.91, "Cl–Si, forming": 2.2}, "reaction_energy_with_the_by_product_in_the_gas_eV": {"r²SCAN+rVV10": -0.01, "rev-vdW-DF2": 0.01, "optB88-vdW": 0.09, "HSE06-D3(BJ)": -0.03, "spread": "0.12 eV"}, "desorption_barrier_of_the_by_product_eV": {"r²SCAN+rVV10": 0.77, "rev-vdW-DF2": 0.71, "optB88-vdW": 1.03, "HSE06-D3(BJ)": 0.89, "spread": "0.32 eV (42%)"}, "vibrations": "calculated and estimated", "log10_prefactor_per_second_at_400_C": 11.1}, "other_reactions": [{"equation": "O–H* + MoCl₅ → O–MoCl₄* + HCl", "doubts": ["Some of these results are doubtful; see the notes after them."], "r²SCAN+rVV10": {"reaction_energy_with_the_by_product_in_the_gas_eV": 0.05}, "notes_on_the_results": {"doubts": ["Other bonds changed too, or an inhibitor was pushed up, and the energies include that."]}}]}}, "precursor_on_a_layer_with_one_molecule_missing": {"Pt(111)": {"note": "These take the layer as given, though r²SCAN+rVV10 doesn't show it to stay at 250 or 400 or 550 °C.", "cell": "1.67 nm², with 148 atoms in the slab and its layer, 2×2 k-points and a cutoff of 570 eV", "not_searched": ["No further reaction was searched, since in the learned potential the precursor reacts freely with the face itself."], "whole_molecule": {"held_by": "bonding of its Cl to the face's Pt, bonding of its Mo to an inhibitor's O and hydrogen bonding of its Cl to an inhibitor's H", "shortest_distances_Å": {"its Cl to the face's Pt": 2.38, "its Mo to an inhibitor's O": 2.24}, "height_of_its_Mo_above_the_undisturbed_layer's_highest_heavy_atom_Å": 1.0, "bader_charge_of_the_bound_molecule_e": -0.66, "binding_energy_eV": {"r²SCAN+rVV10": -1.86, "rev-vdW-DF2": -1.23, "optB88-vdW": -1.46, "spread": "0.63 eV (34%)"}, "vibrations": "estimated", "desorption": {"log10_prefactor_per_second_at_400_C": 18.2, "log10_rate_constant_per_second": {"r²SCAN+rVV10": [1.0, 4.8, 7.3], "rev-vdW-DF2": [7.1, 9.6, 11.1], "optB88-vdW": [4.9, 7.8, 9.7], "spread": [6.1, 4.8, 3.8]}}}}, "SiO₂": {"note": "These take the layer as given, though r²SCAN+rVV10 doesn't show it to stay at 250 or 400 or 550 °C.", "cell": "1.45 nm², with 125 atoms in the slab and its layer, 1×1 k-points and a cutoff of 540 eV", "not_searched": ["The clean face's reaction MoCl₅ → MoCl₄* + Cl* wasn't searched here."], "whole_molecule": {"held_by": "bonding of its Mo to the face's O", "shortest_distances_Å": {"its Mo to the face's O": 2.25}, "height_of_its_Mo_above_the_undisturbed_layer's_highest_heavy_atom_Å": 1.5, "bader_charge_of_the_bound_molecule_e": -0.09, "binding_energy_eV": {"r²SCAN+rVV10": -1.08, "rev-vdW-DF2": -0.94, "optB88-vdW": -1.16, "HSE06-D3(BJ)": -1.12, "spread": "0.22 eV (20%)"}, "vibrations": "estimated", "desorption": {"log10_prefactor_per_second_at_400_C": 17.6, "log10_rate_constant_per_second": {"r²SCAN+rVV10": [7.7, 9.9, 11.3], "rev-vdW-DF2": [9.0, 11.0, 12.2], "optB88-vdW": [6.9, 9.3, 10.8], "HSE06-D3(BJ)": [7.4, 9.7, 11.1], "spread": [2.1, 1.7, 1.4]}}}, "other_reactions": [{"equation": "[C₂H₅O]* + MoCl₅ → Cl* + [C₂H₅O]MoCl₄, where the inhibitor's group is in square brackets", "r²SCAN+rVV10": {"reaction_energy_with_the_by_product_in_the_gas_eV": -0.03}}]}}, "comparison": {"about": "These are calculated steps on ideal slabs, and no forecast of whether or where a film grows, even where the methods agree. A rule that we built on such steps called 22 of 50 published cases of selective deposition rightly (44%), where always saying “no selectivity” gets 25. What follows comes from the same states as the rates above. The precursor's uptake is how often an empty site gains it for at least a second. Where the bound molecule stays that long, every collision is assumed to count, less any that a calculated saddle before that state turns back. Otherwise it's the collisions times the chance of its likeliest reaction that leaves its central atom there. It has a range where a product can fall back or carry that atom off, or where the whole molecule, if it ignored its neighbours, would fill most sites but leaves within a second, as the further step that uses that state up takes a second or no time. Where r²SCAN+rVV10 has a by-product leave within that second, its calculated exit is the further step, and gives no range. By our own criterion the inhibitor stays where a lone molecule takes the layer's form within 100 s at 100 Pa, and then can't return to the gas within a second. A form that loses an H to a metal, or an acidic one to a bare metallic nitride's N or a metal's adsorbed O (whose hop to the metal is assumed), stays instead unless it's over 0.2 eV uphill in free energy, with that H adsorbed or gone as H₂ at 0.1 Pa, and always where we lack the H's energy. The layer is then taken to be complete, unless heat removes one of its molecules, or takes one over the top of a scission on a metal (other than a β hydrogen's), within a second, which may only thin it, and the precursor then has no rate. Nor has it where a form that wouldn't last crosses such a top, or loses one of two fragments other than H, sooner than it returns to the gas. Otherwise, where no form stays the surface is taken to be clean, though a few molecules may still break there, and where only another form does, whose layer wasn't calculated, the precursor has no rate. A layer is full by our own cut-off on what a further molecule gains, and a missing molecule's site is as it was before the inhibitor came. Further bonds, cross-links and reactions of a molecule's leftover ligands are left out, and only a few sorts of loss were searched. A form that has given off a by-product is assumed not to return, though on a hydroxylated oxide it might, by taking a neighbouring OH's proton.", "the_inhibitor's_fate": {"Pt(111)": {"r²SCAN+rVV10": ["thins or decomposes", "thins or decomposes", "thins or decomposes"], "rev-vdW-DF2": ["thins or decomposes", "thins or decomposes", "doesn't stay"], "optB88-vdW": ["thins or decomposes", "thins or decomposes", "doesn't stay"]}, "SiO₂": {"r²SCAN+rVV10": ["reacts too slowly to stay", "is thinned by heat", "is thinned by heat"], "rev-vdW-DF2": ["reacts too slowly to stay", "reacts too slowly to stay", "is thinned by heat"], "optB88-vdW": ["reacts too slowly to stay", "is thinned by heat", "is thinned by heat"], "HSE06-D3(BJ)": ["reacts too slowly to stay", "reacts too slowly to stay", "reacts too slowly to stay"], "ωB97M-V": ["reacts too slowly to stay", "reacts too slowly to stay", "reacts too slowly to stay"]}}, "log10_of_the_precursor's_uptake_on_Pt(111)_over_that_on_SiO₂": {"without the inhibitor": {"r²SCAN+rVV10": [1.0, 1.8, 2.2], "rev-vdW-DF2": [2.0, 2.5, "0.3 to 2.8"], "optB88-vdW": [0.0, 0.2, "-2.0 to 1.0"], "spread": [2.0, 2.3, 4.2]}}, "at_400_C": {"without the inhibitor": "By r²SCAN+rVV10, on Pt(111) the precursor binds by 3.3 eV and stays, and is assumed to be taken up at every collision, which is an upper limit, as any barrier on its way in is left out. On SiO₂ the precursor is taken up by reacting (O–H* + MoCl₅ → O–MoCl₄* + HCl), at about 10^2 s⁻¹. On SiO₂ that reaction may have an easier way than the one that is given, so the rate may be too low. Its calculated uptake is at least tenfold faster on Pt(111) by r²SCAN+rVV10 and rev-vdW-DF2, but within tenfold on the two by optB88-vdW. It's over 1 s⁻¹ on both by all 3 methods."}}, "run_times": {"about": "Measured hours of all the calculations that this pair draws on, most of which other records share. A card is a GPU.", "programs": ["dft", "dft", "PET-MAD-S 1.6.0", "dft-python", "simple-dftd3 1.7"], "r²SCAN+rVV10": {"core_hours": 2716.3}, "rev-vdW-DF2": {"core_hours": 306.34}, "optB88-vdW": {"core_hours": 384.38}, "HSE06-D3(BJ)": {"core_hours": 1.73, "card_hours": 0.27}, "ωB97M-V": {"core_hours": 0.88, "card_hours": 0.2}, "searches, and other runs": {"core_hours": 702.31, "card_hours": 0.24}}}